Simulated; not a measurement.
{"formula": "Y3Co4", "space_group": "Immm", "property": "orbital make-up of the electronic states", "method": {"name": "r²SCAN, with Löwdin's projections of the states", "program": "our DFT code", "known_error": "In our tests on 61 crystals, our DFT code and VASP agreed within 0.05 eV on a centre and 1 point on a share nine times in ten, but another choice of orbitals often changes a share by 10 to 60% of itself, and typically moves a centre by 0.1 eV, or by 0.3 for an early metal's d and 0.7 for a metal's p."}, "notes": ["Our DFT code projects the states on free atoms' orbitals, made orthogonal by Löwdin's method, and our own script averages over energy, so counts and shares are approximate.", "A shell's centre is the mean energy of the middle 80% of its filled states, over all its element's atoms, and its marks are the means around their 10% and 90% points. Its count includes its share of the bonds, so a formally empty shell has one too.", "Energies are from the Fermi level, and states are counted down to −12 eV, or −17 for Y 4d. A shell may have gaps between its marks, so its centre is a mean and needn't be a level. Weight in a distant band can pull a mark far out, and the centre too.", "Densities of states are of both spins, and are converged to about 5%, except beside narrow peaks and in dips. Those at the Fermi level are averaged over about 0.1 eV, so beside a steep edge they take in its tail.", "The rest of the states lies in shells that aren't named, such as most elements' outer s, or in no orbital, as between the atoms. Most metals' empty p shells aren't projected on, so their neighbours' counts and shares take in part of that weight.", "The d shell of Y is wide enough to take in part of the neighbours' states, so its weight in the filled states and at the Fermi level can be too high.", "The remaining notes are on the crystal's structure and ground state.", "r²SCAN puts the magnetic metals Cr, Fe and Co too low in energy beside many of their compounds, so one that has been made can seem unstable, most of all where that element is among its competing phases.", "r²SCAN can give a metal moments that are too large, or that the real one lacks, and can choose the wrong order."], "caution": "The crystal's structure or ground state is in some doubt; see the notes after the results.", "values": {"filled_shells": {"Y 4d": {"electrons_per_atom": 2.1, "centre_eV": -2.0, "lower_mark_eV": -3.9, "upper_mark_eV": -0.5}, "Co 3d": {"electrons_per_atom": 7.8, "centre_eV": -2.25, "lower_mark_eV": -3.7, "upper_mark_eV": -0.9}}, "states_at_the_fermi_level_per_eV_per_atom": 0.23, "mean_states_per_eV_per_atom_in_ranges_from_the_fermi_level": {"−1.5 to 0 eV": 1.06, "−0.3 to 0 eV": 0.51, "0 to 0.3 eV": 0.4, "0 to 1.5 eV": 1.0}, "shares_at_the_fermi_level_percent": {"Co 3d": 46, "Y 4d": 36, "the rest": 18}, "states_at_the_fermi_level_per_eV_per_atom_of_its_element": {"Y 4d": 0.2, "Co 3d": 0.19}}, "structure": {"cell": {"a": 3.91, "b": 4.113, "c": 16.833}, "sites": [["Y", "2a", 0, 0, 0], ["Y", "4j", 0.5, 0, 0.1864], ["Co", "4i", 0, 0, 0.4327], ["Co", "4j", 0.5, 0, 0.3679]], "relaxed_in": "r²SCAN", "starting_structure": "a calculated one from the Alexandria database"}, "ground_state": {"method": "r²SCAN", "program": "our DFT code", "energy_above_hull_meV_per_atom": 22, "magnetic_order": "antiferromagnetic"}, "notes_on_the_results": {"notes": ["Within 1.5 eV of the Fermi level the density of states, per eV and atom and averaged over about 0.1 eV, is highest (1.70) at the lower end of that range. Within 1.5 eV of the Fermi level it is lowest (0.21) at +0.05 eV.", "The remaining notes are on the crystal's structure and ground state.", "In its magnetic order, a distortion strains the crystal by up to 0.2% and shifts atoms by up to 0.03 Å, which is averaged out in the structure that is given."]}, "run_times": {"this_property": ["Our DFT code, r²SCAN single point with density of states (14 atoms, 405 k-points, 2,601-point k-mesh for the density of states, spin-polarised): 4.5 min on 16 vCPUs (AMD EPYC)."]}}